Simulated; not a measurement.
{"formula": "Sr2MnRhO6", "space_group": "I4/m", "property": "magnetic moments under pressure", "method": {"name": "r²SCAN+U (U = 1.7 eV on Mn), from cells of slightly less and more volume with the shape and atoms relaxed, at 0 K", "program": "dft", "known_error": "In our tests of r²SCAN on three strongly magnetic metals, the net moment's fall with pressure was within 12% of the measured one in two of them, but three times too small in YFe₂, and in 29 crystals whose d ln m/d ln V was 1 or more, another meta-GGA found no magnetic order in half, and typically differed by a factor of two in the rest."}, "notes": ["The remaining notes are on the crystal's structure and ground state.", "r²SCAN+U can choose the wrong magnetic order, or give one to a crystal that really has none."], "caution": "Some of these results are doubtful; see the notes after them.", "structure": {"cell": {"a": 5.432, "c": 7.859}, "sites": [["Sr", "4d", 0, 0.5, 0.25], ["Mn", "2a", 0, 0, 0], ["Rh", "2b", 0, 0, 0.5], ["O", "4e", 0, 0, 0.2455], ["O", "8h", 0.2057, 0.283, 0]], "relaxed_in": "r²SCAN+U (U = 1.7 eV on Mn)", "starting_structure": "a calculated one from the Alexandria database"}, "values": {"log_moment_slope_with_log_volume": 1.18, "hydrostatic_bulk_modulus_GPa": 171}, "ground_state": {"method": "r²SCAN+U", "program": "dft", "energy_above_hull_meV_per_atom": 48, "magnetic_order": "ferromagnetic"}, "notes_on_the_results": {"notes": ["With 2% less and more volume (steps of 0.02 in ln V), and the shape and atoms relaxed, in the same magnetic order, the pressure changes by +3.60 and −3.24 GPa, which is a bulk modulus of 171 GPa. Each 1% of volume changes a by 0.33% and c by 0.34%.", "The integral of the spin density's size, which is 0.45 μB per atom, changes by −2.28% when squeezed and by +2.42% when stretched, so d ln m/d ln V is 1.18. The net moment changes by −0.077 and +0.080 μB per formula unit.", "Its elastic constants didn't settle whether the structure is mechanically stable, and these results are for it with its symmetry kept.", "The remaining notes are on the crystal's structure and ground state.", "The crystal comes out as a metal with its U, which suits insulators: a U favours moments, and an order of charges or orbitals that would open a gap can be missed.", "The ground state leaves out spin–orbit coupling, which is strong on Rh, and can change or remove the moments, and with them the order and any gap."]}, "run_times": {"this_property": ["r²SCAN+U relaxation in a fixed cell, 7 runs (10 atoms, 9×9×9 k-mesh, spin-polarised): from 12 s (1 step) to 29 s (3 steps) on 16 vCPUs, summing to 2.4 min."]}}